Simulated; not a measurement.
{"formula": "SrCaZn10", "space_group": "Pmmm", "property": "orbital make-up of the electronic states", "method": {"name": "r²SCAN, with Löwdin's projections of the states", "program": "our DFT code", "known_error": "In our tests on 61 crystals, our DFT code and VASP agreed within 0.05 eV on a centre and 1 point on a share nine times in ten, but another choice of orbitals often changes a share by 10 to 60% of itself, and typically moves a centre by 0.1 eV, or by 0.3 for an early metal's d and 0.7 for a metal's p."}, "notes": ["Our DFT code projects the states on free atoms' orbitals, made orthogonal by Löwdin's method, and our own script averages over energy, so counts and shares are approximate.", "A shell's centre is the mean energy of the middle 80% of its filled states, over all its element's atoms, and its marks are the means around their 10% and 90% points. Its count includes its share of the bonds, so a formally empty shell has one too.", "In our tests against measurement (in arXiv:1505.05245 and arXiv:2007.11150), r²SCAN put the d states of Zn and Cd 1.6 to 3.2 eV too high.", "Energies are from the Fermi level, and states are counted down to −17 eV. A shell may have gaps between its marks, so its centre is a mean and needn't be a level. Weight in a distant band can pull a mark far out, and the centre too.", "Densities of states are of both spins, and are converged to about 5%, except beside narrow peaks and in dips. Those at the Fermi level are averaged over about 0.1 eV, so beside a steep edge they take in its tail.", "The empty d shells of Sr and Ca are projected on for the shares, and not for the counts.", "The d shells of Sr and Ca are wide enough to take in part of the neighbours' states, so their weight at the Fermi level can be too high."], "caution": "Some of these results are doubtful; see the notes after them.", "structure": {"cell": {"a": 4.186, "b": 5.393, "c": 9.367}, "sites": [["Sr", "1a", 0, 0, 0], ["Ca", "1g", 0, 0.5, 0.5], ["Zn", "1d", 0.5, 0, 0.5], ["Zn", "1f", 0.5, 0.5, 0], ["Zn", "2q", 0, 0, 0.3393], ["Zn", "2r", 0, 0.5, 0.1737], ["Zn", "4v", 0.5, 0.2522, 0.2543]], "relaxed_in": "r²SCAN", "starting_structure": "a calculated one from the Alexandria database"}, "values": {"filled_shells": {"Zn 3d": {"electrons_per_atom": 10.0, "centre_eV": -7.6, "lower_mark_eV": -8.2, "upper_mark_eV": -7.1}}, "states_at_the_fermi_level_per_eV_per_atom": 0.32, "mean_states_per_eV_per_atom_in_ranges_from_the_fermi_level": {"−1.5 to 0 eV": 0.36, "−0.3 to 0 eV": 0.39, "0 to 0.3 eV": 0.3, "0 to 1.5 eV": 0.25}, "shares_at_the_fermi_level_percent": {"Sr 4d": 19, "Ca 3d": 14, "Zn 3d": 2, "the rest": 64}, "states_at_the_fermi_level_per_eV_per_atom_of_its_element": {"Sr 4d": 0.74, "Ca 3d": 0.55, "Zn 3d": 0.007}}, "ground_state": {"method": "r²SCAN", "program": "our DFT code", "energy_above_hull_meV_per_atom": 12, "magnetic_order": "none"}, "notes_on_the_results": {"notes": ["Within 1.5 eV of the Fermi level the density of states, per eV and atom and averaged over about 0.1 eV, is highest (0.49) at −0.35 eV. It stays above half of that from −2.73 to +0.38 eV, which reaches beyond those 1.5 eV. Within 1.5 eV of the Fermi level it is lowest (0.21) at +1.20 eV.", "The rest of the states lies in shells that aren't named, such as most elements' outer s, or in no orbital, as between the atoms. At the Fermi level it is so large that the named shells are a poor description. Most metals' empty p shells aren't projected on, so their neighbours' counts and shares take in part of that weight."]}, "run_times": {"this_property": ["Our DFT code, r²SCAN single point with density of states, 2 runs (12 atoms, 252 k-points, 1,344-point k-mesh for the density of states): 30 to 33 s each on 16 vCPUs (AMD EPYC).", "Of these, the runs added for the analysis of the shells (methods run: r²SCAN) used 8.8 vCPU-minutes.", "Of these, the runs added for the analysis of the Fermi level (methods run: r²SCAN) used 8.0 vCPU-minutes.", "A calculation may also rest on runs that weren't added for it."]}}